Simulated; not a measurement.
{"formula": "TlInI2", "space_group": "Amm2", "property": "refractive index and optical absorption", "method": {"name": "r²SCAN+rVV10 by independent particles, moved to HSE06's gap, without excitons, local fields, phonons or spin–orbit coupling", "program": "our DFT code", "known_error": "In our tests on 54 crystals with direct gaps over 1.2 eV, it missed the refractive index measured below the gap by 3% on average, while Abbe numbers were about a quarter too high, and absorption near the edge was often only half the measured."}, "notes": ["If p, d or f levels of Tl and I form a band edge, spin–orbit coupling mixes them, which can shrink the spread between polarisations.", "The onsets share the error of HSE06's gap. In our tests on ten halides of Tl or Pb, HSE06 without spin–orbit coupling missed the measured gap by 0.3 eV on average, either way.", "In our tests on five halides of Tl or Pb, HSE06's gap with the coupling was 0.4 to 1.0 eV narrower than the measured one.", "Coordinates of k are in the reciprocal axes of the conventional cell.", "The remaining notes are on the crystal's structure and ground state.", "Without spin–orbit coupling, the gap in r²SCAN+rVV10 of a halide of Tl or Pb is typically about 10% too narrow.", "With spin–orbit coupling a gap in r²SCAN+rVV10 is usually too narrow, so it needn't be nearer the real one than the gap without."], "caution": "Some of these results are doubtful; see the notes after them.", "values": {"refractive_index_at_long_wavelengths": 2.74, "electronic_permittivity": 7.52, "refractive_index_at_589_nm": 3.22, "refractive_index_at_589_nm_by_polarisation": {"along a": 3.43, "along b": 3.08, "along c": 3.13}, "birefringence_at_long_wavelengths": 0.133, "birefringence_at_589_nm": 0.354, "abbe_number": null, "onset_of_direct_absorption_at_1_per_μm_eV": 2.01, "onset_above_band_gap_eV": 0.05, "onset_of_direct_absorption_at_10_per_μm_eV": 2.61, "direct_absorption_at_589_nm_per_μm": 1.7, "efficiency_of_an_ideal_solar_cell_0.5_μm_thick_by_direct_absorption_percent": 21.3}, "structure": {"cell": {"a": 4.897, "b": 4.741, "c": 12.842}, "sites": [["Tl", "2a", 0, 0, 0], ["In", "2b", 0.5, 0, 0.2032], ["I", "2a", 0, 0, 0.7331], ["I", "2b", 0.5, 0, 0.445]], "relaxed_in": "r²SCAN+rVV10", "starting_structure": "a guess, made by putting other elements into another crystal's structure, and relaxing or resizing it with learned potentials"}, "ground_state": {"method": "r²SCAN+rVV10", "program": "our DFT code", "energy_above_hull_meV_per_atom": 0, "magnetic_order": "none"}, "notes_on_the_results": {"notes": ["Every transition is moved up by 0.21 eV, which makes the least direct gap 1.96 eV, as in HSE06. That is also its band gap.", "The transition across r²SCAN+rVV10's least direct gap, at a point near k = (0.36, 0, 1), is allowed: its Kane energy 2|p|²/m is 2.34 eV, as a mean over polarisations (5.8 along a, 0.00 along b and 1.2 along c).", "Some polarisation reaches 1 per μm at 1.97 eV, and at 2.38 eV all of them do, a spread of 0.41 eV. By axis, it is first reached at 1.97 eV along a, 2.38 eV along b and 2.10 eV along c.", "Up to 9 eV, the mean ε₂, smoothed by 0.1 eV, has a peak of 13 at 4.4 eV.", "Light of 589 nm lies above the direct gap, so the index there is the real part of a complex one, which we haven't tested and which can change fast with the wavelength. The mean index rises by 0.5361 from 656 to 486 nm, for an Abbe number of 4.1, which doesn't count, since the crystal absorbs at or near those wavelengths.", "Sunlight (AM1.5G) offers 15.5 mA/cm² above the band gap of 1.96 eV, of which a film 500 nm thick on a mirror, with no reflection at its front, absorbs 14.0. With only the radiative loss of a perfect absorber with that gap, a film's efficiency would be 21.3%.", "Spin–orbit coupling, which is left out, narrows the least direct gap by 0.41 eV, and may move the onsets by as much. The absorption at 589 nm could then be much stronger. A solar cell's efficiency could be far from this one.", "The remaining notes are on the crystal's structure and ground state.", "An estimate puts this formula's other structure higher. It rests on a stored DFT result in VASP's r²SCAN+rVV10, shifted by a fit to the scale of our DFT code's r²SCAN+rVV10. Only the shift depends on a structure that a learned potential relaxed."]}, "run_times": {"this_property": ["Our DFT code, HSE06 single point with band energies (4 atoms, 75 k-points, bands at 9 k-points): 17 s on 16 vCPUs (AMD EPYC).", "Our DFT code, r²SCAN+rVV10 single point with independent-particle optics (4 atoms, 120 k-points, 60-point k-mesh for the optics, 56 bands, k·p interpolation between the k-points): 25 s on 4 vCPUs (AMD EPYC).", "Our DFT code, r²SCAN+rVV10 single point with independent-particle optics (4 atoms, 120 k-points, 1 k-point for the optics, 10 empty bands): 13 s on 4 vCPUs (AMD EPYC).", "Together these used 7.1 vCPU-minutes."]}}